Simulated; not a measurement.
{"formula": "K2CeCl6", "space_group": "C2/m", "property": "effective masses", "method": {"name": "r²SCAN+rVV10 without spin–orbit coupling or phonons, as the bare bands' conductivity masses, averaged over each edge's carriers at 300 K", "program": "The DFT code and BoltzTraP2 26.3.1"}, "notes": ["A carrier's mass is the harmonic mean over directions.", "The distance to the next band is the least at one k-point, among the states within 0.1 eV of the edge.", "A density-of-states mass gives the effective density of states at 300 K, and can lie under the conductivity mass where a band isn't parabolic.", "Values are capped at 50 mₑ. A heavier mass is only rough, and the interpolation's noise can make it far too light.", "Coordinates of k are in the reciprocal axes of the conventional cell.", "The remaining notes are on the crystal's structure and ground state.", "The gap of a halide in r²SCAN+rVV10 is typically 25 to 35% too narrow, by our tests."], "caution": "Some of these results are doubtful; see the notes after them.", "structure": {"cell": {"a": 12.414, "b": 7.13, "c": 7.379, "beta": 125.54}, "sites": [["K", "4i", 0.2401, 0, 0.7279], ["Ce", "2a", 0, 0, 0], ["Cl", "4i", 0.2512, 0, 0.1614], ["Cl", "8j", 0.0466, 0.2541, 0.2933]], "relaxed_in": "r²SCAN+rVV10", "starting_structure": "a calculated one, made by putting other elements into a structure from the Materials Project or the Crystallography Open Database and relaxing it with the learned potential PET-OMat"}, "values": {"electron_mass_mₑ": "over 50", "electron_masses_by_direction_mₑ": {"along b": "over 50", "at 3° from a": "over 50", "at 3° from the normal to the ab plane": "over 50"}, "electron_density_of_states_mass_mₑ": 43, "effective_density_of_conduction_states_at_300_K_per_cm3": 7e+21, "conduction_bottom_at": "Γ", "distance_to_the_next_conduction_band_eV": 0.18, "hole_mass_mₑ": 3.5, "hole_masses_by_direction_mₑ": {"along b": 1.8, "at 3° from c": 3.7, "at 3° from the normal to the bc plane": 25}, "hole_density_of_states_mass_mₑ": 6.2, "effective_density_of_valence_states_at_300_K_per_cm3": 3.9e+20, "valence_top_at": "zone-boundary point k = (1, 0, 0)", "distance_to_the_next_valence_band_eV": 0.03}, "ground_state": {"method": "r²SCAN+rVV10", "program": "dft", "energy_above_hull_meV_per_atom": 13, "magnetic_order": "none"}, "notes_on_the_results": {"notes": ["The conduction band comes within 0.02 eV of its bottom at the zone-boundary point k = (1, 0, 0) too.", "Electrons, whose edge lies at Γ: 23000 mₑ along b, 27000 at 3° from a and 78000 at 3° from the normal to the ab plane, with a harmonic mean of 32000. Their band comes within 0.02 eV of that edge at the zone-boundary point k = (1, 0, 0), where the gap counts as direct. Their density-of-states mass, with all bands and valleys, is 42.7 mₑ. At the edge's own wavevector, the next band lies 0.21 eV higher. Among the states within 0.1 eV of the edge, that vertical distance falls to about 0.18 eV.", "With spin–orbit coupling the conduction bottom is at a point near k = (0.83, 0, 0), so the electrons' masses may differ from these.", "The conduction band may be cerium's 4f, which r²SCAN misplaces.", "The remaining notes are on the crystal's structure and ground state.", "The crystal lies 13 meV per atom above another structure of this formula, one from Alexandria in space group P2_1/c."], "on_the_method": {"known_error": "We have no test on bands as narrow as its electrons' and holes', whose masses depend strongly on the functional, and whose real carriers often hop as small polarons."}}, "run_times": {"this_property": ["r²SCAN+rVV10 single point with band energies, 5 runs (9 atoms, 45 k-points): from 9 s (bands at 57 k-points) to 25 s (bands at 320 k-points) on 16 vCPUs (Intel Xeon), summing to 66 s.", "BoltzTraP2, band interpolation and Boltzmann transport (9 atoms, 14 bands, 581 irreducible k-points): 7 s on 4 vCPUs (AMD EPYC).", "Together these used 18 vCPU-minutes."]}}